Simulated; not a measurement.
{"property": "binding of a point defect to a dislocation", "host": "BAs", "host_structure": "zinc-blende", "dislocation": "90° Shockley partial", "burgers_vector": "1/6⟨112⟩, 1.95 Å long", "line": "⟨110⟩", "glide_plane": "{111}", "core": "B core", "form": "glide set, with the double-period reconstruction", "defect": "Ga in place of B", "series": ["Substitutes for B, and its vacancy, at the 90° Shockley partial (B core; double period) in BAs, by defect", "Ga in place of B at the dislocations of BAs, by dislocation"], "definition": "The defect's energy in the perfect crystal less that at its best place found at the core, each over the same cell without it, so that a positive value means attraction. The defect is defined by the atoms added and removed, and may take any shape. The main value has the Fermi level at the middle of each method's own gap, and on each side the charge that HSE06 makes stable there, among those found. The cores' own bands keep their filling.", "cell": "A periodic cell of 576 atoms, 13.5 Å long along the line, has two straight dislocations of opposite sign, joined by a ribbon of intrinsic stacking fault. Each lies 17 Å from the nearest other, and the cell was strained to cancel its mean stress, except along the line. The two cores are chemically unlike, and can carry opposite charges, which shifts each one's electrostatic potential. One dislocation takes the defect.", "method": "Plane-wave PAW DFT in our DFT code, at 0 K, with no vibrations or spin–orbit coupling. Every run has a cutoff of 330 eV (the middle of its fade, and below the program's default for many elements), with our DFT code's larger frozen core for As, and Gaussian smearing of 0.01 eV. r²SCAN relaxed the structures, at its own lattice. The values in HSE06 and a dielectric-dependent r²SCAN hybrid (10.7% exact exchange, which is 1/ε∞ in r²SCAN) are single points on those. Each supercell's energy follows our DFT code's search for lower electronic states, magnetic ones included. The reference is a perfect supercell of 576 atoms with the same length along the line. Forces are under 0.02 eV/Å, at the k-point (¼, ¼, ¼). Charged cells have Kumagai and Oba's correction, with r²SCAN's static permittivity (a mean of 9.4), and the two cells are aligned by the potential at the atoms farthest from the cores. A charge counts only where our own test finds its carriers bound to the defect, and not spread through the cell or along a core. A carrier that only a hybrid's own relaxation would trap is missed.", "search": "At the core the learned potential PET-MAD made 66 relaxations, from unlike sites and from random leaps. At each charge of the main search another learned potential relaxed 46 starts. DFT relaxed 20 structures: the lowest of those and some sites picked for their strain or bonding, and at other charges its own lowest and some with a bond opened. The perfect crystal was searched likewise, with 3 in DFT.", "known_errors": "This kind of calculation missed its small check against measurements. In Si, r²SCAN binds neutral O 44% and neutral B 90% more strongly than measured, and neutral Au 53% more weakly, though measurements average over sites. A weaker check of sites, mostly against images of nitride alloys, passed with 9 of 10: in eight cases in GaN, AlN and diamond (four from one experiment) r²SCAN puts the solute on the observed side of the core, as its size alone would, and in GaN it picks the dislocation that gathers more Al, but not the one that gathers more Mg. Binding energies in other hosts, and the charge levels, are unchecked. In 15 repeats, a cell with 1.8 times the atoms changed r²SCAN's binding by 0.025 eV (3%) on average, and by up to 0.08 eV (20%) for a charged dopant in GaAs. In 5, a longer line changed it by 0.016 eV (1%) on average. In 29 random cases, two searches from different seeds, one twice as wide and neither with exchanges of atoms, gave main values within 0.05 eV in 25. For a vacancy and an interstitial in SiC they differed by 0.6 and 0.7 eV (19 and 66%). In 6 cases the energy at some charge differed by over 0.1 eV, so the other charges and the levels are less sure. On 67 bindings in 14 semiconductors, r²SCAN in VASP differed by 0.024 eV (2%) on average, and at most by 0.18 eV (43%), for Cu in InP. That leaves out five in which VASP ended in another spin state, and those in which it gave no value. In 58 tests of r²SCAN, PBEsol and RPBE on small cells, these settings gave forces within 0.5% of those at 600 eV with the default cores.", "doubts": ["Some of these results are doubtful; see the notes after them."], "charge": {"at_the_core": 0, "in_the_perfect_crystal": 0}, "binding_energy_eV": {"r²SCAN": 0.96, "HSE06": 1.0, "dielectric-dependent r²SCAN hybrid": 0.98}, "agreement": "All find attraction. They span 0.04 eV, or 4% of their mean size.", "by_charge": {"+2": {"r²SCAN at the core": "4 As at 2.34–2.36 Å, 0.0 μB, but not stable while the clean core is neutral, so the core itself may hold these carriers", "r²SCAN in the perfect crystal": "leaves holes in a band"}, "+1": {"r²SCAN at the core": "4 As at 2.34–2.36 Å, 1.0 μB, but not stable while the clean core is neutral, so the core itself may hold these carriers", "r²SCAN in the perfect crystal": "not calculated"}, "0": {"r²SCAN at the core": "4 As at 2.33–2.36 Å, 0.0 μB", "r²SCAN in the perfect crystal": "4 As at 2.29–2.30 Å, 0.0 μB", "binding_eV": {"r²SCAN": 0.96, "HSE06": 1.0}}, "−2": {"r²SCAN at the core": "changes the other dislocation's bonds, probably by passing carriers to it", "r²SCAN in the perfect crystal": "leaves electrons in a band"}}, "charge_levels": {"about": "Transitions between the charges that count, in eV above the perfect crystal's valence edge, so with no shallow, hydrogen-like ones. HSE06 has only the charges that r²SCAN makes stable, or nearly so, in or near its gap, at the core or in the crystal. The core's are given only within the window in which the clean core stays neutral, as judged by the clean array's bands and by opening a bond to trap two carriers.", "r²SCAN": {"crystal's_gap": 1.4, "in_the_perfect_crystal": "none found", "window": [0.11, 0.54], "at_the_core": "none found", "binding_eV_with_the_Fermi_level_at_the_window's_ends": [0.96, 0.96]}, "HSE06": {"crystal's_gap": 1.84, "in_the_perfect_crystal": "none found", "window": [0.13, 0.98], "at_the_core": "none found", "binding_eV_with_the_Fermi_level_at_the_window's_ends": [1.0, 1.0]}}, "by_place": {"about": "r²SCAN's binding at each unlike place that it relaxed, with the charge 0 there and in the perfect crystal.", "columns": ["x from the core's middle (Å)", "y", "the clean site's volume (% over the crystal's)", "nearest atoms", "binding (eV)"], "rows": [[-0.1, -2.7, 7.9, "4 As at 2.33–2.36 Å", 0.96], [0.0, -2.6, 6.9, "4 As at 2.31–2.38 Å", 0.85], [0.7, 0.1, -6.4, "1 B + 3 As at 2.06–2.40 Å", 0.69], [-0.7, 0.1, -7.5, "1 B + 3 As at 2.05–2.39 Å", 0.58], [7.9, -8.4, 0.3, "4 As at 2.29–2.30 Å", 0.04, "between the dislocations"], [1.9, 2.9, -7.7, "4 As at 2.25–2.28 Å", -0.88]]}, "structures_in_r²SCAN": {"about": "Of the main states. Atoms are given in Å from the guest, with z along the line, and at the core y normal to {111}. The crystal's nearest neighbours are 2.07 Å apart. A Löwdin charge depends on its basis, and suits only a comparison of the two places.", "clean_core": {"period_ang": 6.77, "in_6.77_ang_of_line": {"rings_of_3_4_5_or_7_atoms": {"5": 4, "7": 8}, "atoms_without_their_four_usual_neighbours": {"B bonded to 3 As and 1 B": 4}}, "shortest_and_longest_bonds_ang": {"B–As": [2.0, 2.22], "B–B": [1.79, 1.79]}, "least_and_greatest_bond_angle_deg": [91, 134]}, "at_the_core": {"ang_from_the_core's_middle": 2.7, "side": "away from the extra half-plane (stretched)", "clean_site's_Voronoi_volume_percent_over_the_crystal's": 7.9, "clean_site's_neighbours": {"As": 4}, "electron's_potential_energy_at_the_clean_site_over_the_far_atoms'_eV": 0.03, "nearest_atoms": "4 As at 2.33–2.36 Å", "ang_off_its_site": 0.06, "host_atoms_that_moved_over_0.3_bonds": 0, "Lowdin_charge_e": 0.0, "moment_added_to_the_cell_muB": 0.0, "atoms": ["Ga 0.00 0.00 0.00", "As -0.58 2.24 -0.33", "As 1.26 -0.77 -1.81", "As -2.18 -0.84 0.09", "As 1.28 -0.79 1.83", "B 0.76 2.90 1.05", "B 0.25 0.00 3.40", "B 0.25 0.00 -3.44", "B -3.08 -0.06 -1.63", "B 1.13 -2.86 -1.66", "B -1.96 -2.90 0.08", "B -3.05 -0.07 1.82", "B 1.14 -2.87 1.75", "B 3.24 -0.06 -1.62", "B -2.49 2.76 0.14"]}, "in_the_perfect_crystal": {"nearest_atoms": "4 As at 2.29–2.30 Å", "ang_off_its_site": 0.0, "host_atoms_that_moved_over_0.3_bonds": 0, "Lowdin_charge_e": -0.04, "moment_added_to_the_cell_muB": 0.0, "relaxation_volume_from_the_cell's_pressure_ang3": 15.8, "atoms": ["Ga 0.00 0.00 0.00", "As 1.09 -0.77 1.87", "As 1.09 -0.77 -1.87", "As -2.16 -0.77 0.00", "As 0.00 2.30 0.00", "B 0.01 -0.01 3.44", "B 0.01 -0.01 -3.44", "B -2.99 -0.01 1.72", "B -2.99 -0.01 -1.72", "B -0.99 2.82 1.72", "B -0.99 2.82 -1.72", "B 1.99 2.82 0.00", "B -1.99 -2.81 0.00", "B 2.99 -0.01 1.73", "B 1.00 -2.81 1.73", "B 2.99 -0.01 -1.73", "B 1.00 -2.81 -1.73"]}}, "notes_on_the_results": {"doubts": ["In r²SCAN the clean cell would itself take up charge at that Fermi level, so the neutral line isn't the true reference there."]}, "run_times": ["r²SCAN relaxation of the host alone in the dipole's cell, with a search for lower electronic states, in our DFT code (576 atoms): 20 s on one H100.", "a search of a defect's sites and shapes, with the learned potential PET-MAD, 2 runs (576 atoms): 211 to 464 s each on 16 vCPUs (AMD EPYC 9755).", "r²SCAN relaxation of the defect in the dipole's cell, with a search for lower electronic states, in our DFT code, 20 runs (576 atoms): 21 to 40 s each on one H100.", "relaxations with a learned potential, and not DFT, 7 runs (576 atoms): 3 to 7 s each on one shared H100.", "HSE06 single point of the defect in the dipole's cell, with a search for lower electronic states, in our DFT code, 3 runs (576 atoms): 35 to 40 s each on one H100.", "HSE06 single point of the host alone in the dipole's cell, with a search for lower electronic states, in our DFT code (576 atoms): 34 s on one H100.", "r²SCAN relaxation of carriers that the clean core traps, in the dipole's cell, with a search for lower electronic states, in our DFT code, 2 runs (576 atoms): 23 to 40 s each on one H100.", "dielectric-dependent r²SCAN hybrid single point of the defect in the dipole's cell, with a search for lower electronic states, in our DFT code (576 atoms): 44 s on one H100.", "dielectric-dependent r²SCAN hybrid single point of the host alone in the dipole's cell, with a search for lower electronic states, in our DFT code (576 atoms): 42 s on one H100.", "r²SCAN relaxation of the host alone in the perfect supercell, with a search for lower electronic states, in our DFT code (576 atoms): 20 s on one H100.", "r²SCAN relaxation of the defect in the perfect supercell, with a search for lower electronic states, in our DFT code, 3 runs (576 atoms): 21 to 25 s each on one H100.", "HSE06 single point of the defect in the perfect supercell, with a search for lower electronic states, in our DFT code (576 atoms): 37 s on one H100.", "HSE06 single point of the host alone in the perfect supercell, with a search for lower electronic states, in our DFT code (576 atoms): 38 s on one H100.", "dielectric-dependent r²SCAN hybrid single point of the defect in the perfect supercell, with a search for lower electronic states, in our DFT code (576 atoms): 46 s on one H100.", "dielectric-dependent r²SCAN hybrid single point of the host alone in the perfect supercell, with a search for lower electronic states, in our DFT code (576 atoms): 47 s on one H100."]}